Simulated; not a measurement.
{"formula": "UAl3", "space_group": "Pm-3m", "property": "a calculation that gave no result", "of": "relaxed structure and ground state", "method": {"name": "OFR2", "program": "VASP 6.6.1", "in_general": "The crystal is relaxed with density functional theory in VASP, a plane-wave PAW code, using OFR2, a meta-GGA functional that takes the density's Laplacian in place of the orbitals' kinetic energy, with spin. DFT starts from a learned potential's guess (PET-MAD or PET-OMat) where that lies near the starting structure, and from the starting structure too where the guess goes far. A few collinear magnetic orders are tried wherever a moment survives, and the relaxation keeps the starting symmetry unless such an order lowers it. All this is at 0 K, for perfectly ordered crystals, without zero-point energy, spin–orbit coupling, a Hubbard U or long-range dispersion forces. VASP gives the energies, forces and stresses, and our own optimiser moves the atoms and the cell, with the stress corrected for the finite cutoff. In our tests 14 of 17 magnets with up to four atoms gave a result, for 4 to 38 core-hours each, and most larger ones hadn't after three hours on 16 CPUs. Its stress missed its energy's slope by enough to move the volumes of elemental H, Mn and Fe by 4 to 5%, and its forces on Zr were noisy by up to 0.08 eV/Å. Two elements that it doesn't take here converged in it to energies that seem too low by over 0.1 eV per atom, and a compound could do the same."}, "notes": ["Its times may leave out other runs that it had begun."], "structure": {"relaxed_in": null, "starting_structure": "a calculated one from the Materials Project", "before_relaxation": {"space_group": "Pm-3m", "cell": {"a": 4.28}, "sites": [["U", "1a", 0, 0, 0], ["Al", "3c", 0, 0.5, 0.5]]}}, "notes_on_the_results": {"notes": ["The electrons settled in another state when the bands were calculated."]}, "run_times": {"this_calculation": ["VASP, OFR2 single point, 9 runs: from 31 s (4 atoms, 250 k-points, light settings) to 43 min (8 atoms, 7×7×7 k-mesh, spin-polarised) on 4 vCPUs (AMD EPYC), summing to 2.6 h.", "The learned potential PET-OMat, finite-difference Hessian to precondition DFT's relaxation, 3 runs: from 7 s (8 atoms) to 10 s (4 atoms) on 4 vCPUs, summing to 26 s.", "VASP, OFR2 relaxation, with its SCF unconverged (4 atoms, 256 k-points, spin-polarised): 34 min on 4 vCPUs (AMD EPYC).", "VASP, OFR2 relaxation, with its SCF unconverged, 2 runs (4 atoms, 1,372 k-points, spin-polarised): 19 to 20 min each on 16 vCPUs (AMD EPYC).", "VASP, check of an input that wasn't run, unfinished: 2 s on 4 vCPUs (AMD EPYC).", "VASP, check of an input that wasn't run, unfinished: 2 s on 16 vCPUs (AMD EPYC).", "VASP, OFR2 relaxation (4 atoms, 256 k-points, spin-polarised, 4 steps): 31 min on 4 vCPUs (AMD EPYC).", "VASP, OFR2 relaxation (8 atoms, 7×7×7 k-mesh, spin-polarised, 3 steps): 32 min on 16 vCPUs (AMD EPYC).", "VASP, OFR2 single point with band energies, 3 runs (8 atoms, 7×7×7 k-mesh, bands at 47 k-points, spin-polarised): 16 to 22 min each on 16 vCPUs (AMD EPYC), summing to 55 min.", "Together these used 48 vCPU-hours."]}}